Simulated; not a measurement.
{"formula": "Ba2CaAl2As4", "space_group": "C2/m", "property": "phonon spectrum", "method": {"name": "harmonic phonons by finite displacements in r²SCAN+rVV10", "program": "The DFT code for the forces and phonopy 4.13 for the interpolation, with our own scripts for the force constants and sums", "known_error": "In our tests of r²SCAN on insulators without moments, the highest optical frequency at Γ, without any longitudinal shift, was typically 1.3% from the measured one (91 crystals) and the entropy at 298 K 1.2% (62), with nine in ten within about 6 and 4%, but one soft polar mode was 30% too low."}, "notes": ["The force constants are from frozen waves at 6 distinct wavevectors, on a superlattice that is at least 8 Å across.", "The LO–TO splitting is from Born charges and ε∞ found by perturbation theory with r²SCAN.", "The optical frequencies at Γ are without the shift of the longitudinal modes.", "On a superlattice under 10 Å across the displacements may be off by 5% or more, since it has few of the long waves on which they rest.", "The sums over the modes are given whether or not the crystal survives to each temperature, and leave out anharmonicity and thermal expansion.", "An instability between the calculated wavevectors could be missed, as could a weak one to a uniform strain.", "The Debye temperature is that of a Debye spectrum with the same mean frequency, and can lie far from the usual one, which rests on the sound waves.", "The dispersion's lines are in the reciprocal axes of the conventional cell, and run from Γ up to the wave that doubles the primitive cell. A point with * is interpolated, which is least sure for the lowest branches, and can make a real mode imaginary. At ζ = 0 the longitudinal modes have their shift for that direction. On a superlattice under 10 Å across, a low mode with * can be off by half or more, as one was in our test of HfVGe.", "Wavevectors q are in the reciprocal axes of the conventional cell."], "caution": "The crystal's structure or ground state is in some doubt; see the notes after the results.", "structure": {"cell": {"a": 15.914, "b": 4.129, "c": 7.767, "beta": 109.65}, "sites": [["Ba", "4i", 0.1235, 0, 0.5445], ["Ca", "2a", 0, 0, 0], ["Al", "4i", 0.3296, 0, 0.0231], ["As", "4i", 0.2106, 0, 0.181], ["As", "4i", 0.475, 0, 0.2502]], "relaxed_in": "r²SCAN+rVV10", "starting_structure": "a calculated one from the Alexandria database"}, "values": {"has_imaginary_modes": false, "highest_frequency_cm-1": 393, "optical_frequencies_at_gamma_cm-1": [56, 73, 77, 81, 92, 98, 105, 108, 117, 122, 125, 135, 155, 165, 181, 188, 199, 218, 236, 263, 268, 294, 369, 383], "highest_longitudinal_frequency_at_gamma_cm-1": 388, "frequencies_at_zone_boundary_cm-1": {"q = (0, 0, 1/2)": [37, 48, 55, 55, 70, 72, 80, 93, 93, 106, 108, 118, 123, 130, 136, 157, 161, 184, 191, 199, 223, 235, 262, 267, 300, 380, 382], "q = (1, 0, 0)": [45, 47, 48, 60, 77, 78, 82, 90, 92, 101, 110, 120, 121, 131, 143, 154, 155, 186, 190, 200, 223, 241, 261, 268, 302, 370, 393], "q = (1, 0, 1/2)": [46, 46, 52, 66, 70, 76, 80, 83, 89, 102, 112, 120, 121, 134, 145, 153, 154, 186, 189, 199, 226, 247, 262, 268, 298, 358, 392], "q = (1/2, 1/2, 1/2)": [61, 64, 68, 82, 86, 91, 104, 106, 113, 124, 126, 132, 138, 145, 147, 152, 166, 184, 186, 208, 212, 230, 237, 308, 310, 351, 352], "q = (1/2, 1/2, 0)": [62, 70, 70, 84, 85, 90, 99, 109, 112, 118, 122, 133, 140, 142, 149, 152, 169, 184, 186, 208, 213, 230, 239, 307, 310, 345, 360]}, "dispersion_cm-1": {"(ζ, 0, 0)": {"ζ = 0": [0, 0, 0, 56, 73, 78, 81, 92, 105, 107, 108, 117, 122, 125, 135, 165, 171, 184, 188, 199, 226, 236, 263, 268, 307, 383, 384], "ζ = 1/2*": [27, 28, 45, 55, 70, 81, 83, 92, 96, 99, 116, 116, 122, 133, 133, 160, 165, 183, 191, 199, 224, 238, 262, 268, 305, 375, 390], "ζ = 1": [45, 47, 48, 60, 77, 78, 82, 90, 92, 101, 110, 120, 121, 131, 143, 154, 155, 186, 190, 200, 223, 241, 261, 268, 302, 370, 393]}, "(0, ζ, 0)": {"ζ = 0": [0, 0, 0, 56, 73, 77, 89, 92, 98, 105, 110, 117, 122, 125, 135, 155, 165, 181, 188, 214, 218, 236, 268, 294, 296, 369, 383], "ζ = 1/2*": [62, 70, 70, 84, 86, 89, 102, 104, 113, 121, 123, 131, 138, 147, 147, 152, 169, 185, 185, 210, 211, 231, 238, 305, 311, 346, 359], "ζ = 1": [45, 47, 48, 60, 77, 78, 82, 90, 92, 101, 110, 120, 121, 131, 143, 154, 155, 186, 190, 200, 223, 241, 261, 268, 302, 370, 393]}, "(0, 0, ζ)": {"ζ = 0": [0, 0, 0, 56, 73, 77, 81, 92, 105, 106, 108, 117, 125, 135, 144, 155, 165, 182, 188, 199, 222, 236, 263, 268, 295, 381, 383], "ζ = 1/4*": [23, 26, 49, 56, 68, 77, 77, 84, 106, 106, 108, 120, 125, 135, 136, 156, 163, 184, 190, 199, 222, 236, 262, 268, 297, 380, 383], "ζ = 1/2": [37, 48, 55, 55, 70, 72, 80, 93, 93, 106, 108, 118, 123, 130, 136, 157, 161, 184, 191, 199, 223, 235, 262, 267, 300, 380, 382]}}, "density_of_states": {"bin_width_cm-1": 20, "percent_of_modes": [0, 1, 5, 11, 12, 11, 11, 11, 3, 6, 6, 5, 2, 2, 1, 5, 0, 3, 3, 1]}, "mean_frequency_cm-1": 162, "mean_frequency_by_element_cm-1": {"Ba": 80, "Ca": 179, "Al": 271, "As": 145}, "debye_temperature_of_the_mean_frequency_K": 312, "widest_gap_cm-1": 25, "branch_groups": [{"branches": 19, "range_cm-1": [0, 191], "kinetic_energy_percent": {"As": 56, "Ba": 31}}, {"branches": 6, "range_cm-1": [199, 316], "kinetic_energy_percent": {"Al": 56, "Ca": 27, "As": 17}}, {"branches": 2, "range_cm-1": [341, 393], "kinetic_energy_percent": {"Al": 83, "As": 15}}], "zero_point_energy_meV_per_atom": 30.2, "vibrational_free_energy_meV_per_atom": {"50 K": 30, "100 K": 25, "200 K": 4, "298 K": -28, "600 K": -169, "1000 K": -414}, "vibrational_entropy_J_per_K_mol_atoms": {"50 K": 4.5, "100 K": 13.1, "200 K": 26.5, "298 K": 35.6, "600 K": 52.5, "1000 K": 65.1}, "isochoric_heat_capacity_J_per_K_mol_atoms": {"50 K": 8.5, "100 K": 16.3, "200 K": 21.8, "298 K": 23.4, "600 K": 24.5, "1000 K": 24.8}, "isochoric_specific_heat_at_298_K_J_per_g_K": 0.315, "mean_on_site_force_constant_N_per_m": {"Ba": 58, "Ca": 82, "Al": 128, "As": 109}, "rms_displacement_along_one_axis_at_298_K_Å": {"Ba": 0.107, "Ca": 0.098, "Al": 0.095, "As": 0.093}, "rms_displacement_along_one_axis_at_0_K_Å": {"Ba": 0.041, "Ca": 0.052, "Al": 0.053, "As": 0.043}, "rms_displacement_by_axis_at_298_K_Å": {"Ba": {"a": 0.106, "b": 0.106, "c": 0.11}, "Ca": {"a": 0.102, "b": 0.094, "c": 0.096}, "Al": {"a": 0.095, "b": 0.092, "c": 0.101}, "As": {"a": 0.095, "b": 0.091, "c": 0.094}}}, "ground_state": {"method": "r²SCAN+rVV10", "program": "dft", "energy_above_hull_meV_per_atom": 5, "magnetic_order": "none"}, "notes_on_the_results": {"notes": ["The zone's boundary is listed only where a wave doubles the cell. The softest mode there has 46% of its kinetic energy on Ba and 40% on As, and moves the atoms mostly along b.", "The remaining notes are on the crystal's structure and ground state.", "At its size, the gap in r²SCAN+rVV10 is typically 20 to 40% too narrow, by our tests, and can be under half the real one."]}, "run_times": {"this_property": ["r²SCAN+rVV10 single point, 81 runs: from 12 s (9 atoms, 288 k-points) to 60 s (18 atoms, 144 k-points) on 16 vCPUs, summing to 49 min.", "r²SCAN DFPT permittivity and Born charges with their ground state (9 atoms, 160 k-points, further k-points of its own for the field's response): 68 s on 16 vCPUs (AMD EPYC).", "phonopy, phonon spectrum and thermal properties from given force constants (9 atoms): 3 s on 4 vCPUs (AMD EPYC).", "phonopy, phonon density of states from given force constants (9 atoms): 2 s on 4 vCPUs (AMD EPYC).", "phonopy, phonon dispersion from given force constants (9 atoms): 1 s on 4 vCPUs (AMD EPYC).", "Together these used 13 vCPU-hours."]}}